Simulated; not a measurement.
{"material": "amorphous Si₅₇Y₂₇Zr₁₆ oxide", "nominal_atomic_percent": {"O": 65.1, "Si": 19.9, "Y": 9.42, "Zr": 5.58}, "how_its_cells_were_made": "The learned potential PET-MAD-S 1.6 cooled 6 melts of about 101 atoms (starting temperature 3600 to 4500 K) at 78 to 98 K/ps, with its pressure corrected to DFT's, to 45% of their starting temperature, and then to 300 K in a few ps. VASP, in r²SCAN+rVV10 without spin, then relaxed each glass's atoms and volume at 0 K. Springs kept the hot anions from pairing. So fast a quench leaves more disorder than a real glass has, and the composition may really crystallise or unmix.", "cell": "Number 1 of 6. One cell's values scatter about the glass's.", "atoms_in_the_cell": {"O": 67, "Si": 20, "Y": 10, "Zr": 6}, "structure": {"method": "A learned potential's quench, last relaxed in r²SCAN+rVV10 by our DFT code.", "cubic_cell_side_angstrom": 11.058, "positions_angstrom": {"O": [[8.65, 0.16, 0.72], [4.67, 1.01, 10.27], [1.1, 10.89, 7.31], [10.62, 0.87, 3.19], [10.55, 6.59, 9.14], [2.8, 10.4, 10.47], [8.77, 3.0, 1.42], [6.93, 5.01, 7.79], [6.05, 9.95, 0.25], [0.59, 2.23, 0.92], [7.84, 10.45, 3.09], [9.28, 8.64, 4.06], [1.54, 6.41, 1.99], [5.26, 3.24, 8.89], [9.17, 2.7, 4.08], [2.13, 5.93, 8.45], [9.07, 8.48, 0.63], [6.36, 1.62, 0.86], [2.05, 0.68, 2.64], [9.37, 6.17, 6.89], [3.82, 5.13, 0.08], [2.82, 8.84, 2.15], [5.5, 6.67, 1.32], [2.59, 4.01, 6.43], [9.77, 0.48, 5.62], [0.12, 8.43, 2.32], [6.52, 2.18, 4.36], [6.01, 0.64, 6.53], [3.4, 7.01, 6.22], [0.89, 5.12, 10.63], [9.98, 10.47, 9.54], [3.52, 0.18, 8.02], [2.94, 9.6, 5.94], [6.35, 7.04, 5.89], [0.19, 4.18, 8.19], [6.94, 4.74, 0.49], [1.26, 5.97, 6.04], [1.72, 7.93, 4.29], [2.21, 1.86, 9.51], [4.0, 1.89, 3.79], [5.45, 3.32, 6.24], [7.3, 9.66, 5.62], [8.82, 3.52, 9.95], [5.54, 3.9, 2.29], [2.61, 8.83, 8.45], [7.92, 2.5, 6.7], [4.5, 0.12, 1.82], [10.22, 8.58, 7.25], [3.44, 2.49, 1.26], [5.87, 9.12, 7.75], [0.45, 3.85, 2.88], [5.46, 5.81, 3.71], [8.14, 7.69, 8.73], [5.59, 6.65, 9.7], [4.4, 8.18, 4.23], [10.41, 5.47, 4.4], [9.54, 5.27, 0.94], [4.44, 5.41, 7.48], [0.43, 2.51, 5.37], [3.78, 7.96, 10.87], [2.94, 4.45, 3.67], [0.13, 10.82, 1.01], [6.69, 8.19, 3.5], [7.75, 5.42, 2.87], [7.95, 10.62, 7.98], [10.35, 1.7, 8.25], [1.18, 8.25, 10.6]], "Si": [[8.49, 4.18, 0.32], [1.62, 7.9, 2.6], [5.5, 4.2, 7.68], [6.59, 2.06, 5.97], [0.73, 5.42, 9.07], [6.71, 10.29, 7.0], [10.28, 1.64, 4.65], [9.56, 7.3, 8.02], [7.8, 9.24, 4.17], [5.75, 7.21, 4.45], [2.51, 10.09, 7.43], [2.75, 5.64, 6.95], [3.49, 1.34, 2.38], [3.07, 8.18, 5.2], [0.65, 0.98, 1.92], [5.46, 0.36, 0.48], [6.33, 5.35, 2.11], [2.54, 8.82, 10.1], [4.59, 6.52, 10.93], [3.23, 0.64, 9.57]], "Y": [[7.7, 1.52, 2.6], [10.13, 1.38, 10.54], [8.06, 9.66, 10.14], [1.32, 2.33, 7.58], [4.85, 8.84, 1.91], [5.12, 3.3, 11.01], [1.93, 4.24, 1.29], [10.64, 7.35, 5.33], [10.84, 7.02, 0.47], [8.99, 3.95, 7.79]], "Zr": [[4.71, 3.69, 4.15], [9.65, 9.81, 1.95], [6.26, 7.08, 7.9], [9.54, 4.42, 2.96], [10.05, 10.84, 7.58], [1.21, 4.39, 4.72]]}}, "density": {"method": "The volume that VASP's r²SCAN+rVV10 gave after the learned potential's quench.", "known_error": "It was 4% from the measured density (root mean square) in 45 oxide glasses and dense films.", "g_per_cm3": 3.77}, "thermal_conductivity": {"method": "Calculated by the harmonic theory of Allen and Feldman, in r²SCAN+rVV10 without spin, by our plane-wave PAW DFT code. That relaxed the cell's atoms again at its volume, to 0.003 eV/Å, and found its force constants by perturbation theory, at 500 eV and Γ. They were interpolated to 4×4×4 wavevectors, with the long-ranged forces of the Born charges. A mode's diffusivity sums its couplings to the others by the heat flux, and we gave that sum's delta function a Gaussian's standard deviation of 1.3 meV, which is four spacings of the lower half of the modes. The modes have Bose–Einstein statistics, and the structure is frozen at every temperature. Anharmonicity, the long free paths of sound waves, any electrons' heat and a film's interfaces are left out.", "known_error": "It usually reads low, and it failed its check on films. For about 55 bulk oxide glasses at room temperature, it gave a median 0.8 of the measured value, and 0.65 to 1.1 for eight in ten. About a quarter of those were measured as diffusivities, which we multiplied by our own heat capacities. For 19 oxide and nitride films the median was 0.8 too, but that range was 0.5 to 1.6, and it predicted the changes between one laboratory's films no better than assuming none. In–Zn and In–Ga–Zn oxides read 0.45 to 0.75, and no oxide of Hf or Zr could be checked. Other temperatures are nearly unchecked, and the cold values can be much lower still, as Si₃N₄'s was at 100 K.", "at_300_k_w_per_m_k": 0.762, "along_x_y_and_z_at_300_k_w_per_m_k": [0.752, 0.734, 0.8], "by_temperature_w_per_m_k": {"100 K": 0.396, "150 K": 0.541, "200 K": 0.64, "250 K": 0.71, "300 K": 0.762, "400 K": 0.831, "500 K": 0.874, "600 K": 0.901}}, "dielectric_response": {"method": "Perturbation theory in r²SCAN+rVV10 by our DFT code, on a shifted 2×2×2 mesh, with the ions' part from the harmonic modes at Γ. One soft mode can dominate that part in a cell.", "known_error": "These weren't themselves checked against measurements. In 356 oxide cells both constants were a median 2% above those of a method in VASP, whose static constant erred by about 25% against measured oxides. That one was 1.6 to 1.8 times too high for five of nine films with much La or Zr, and only 0.4 to 0.6 of the four highest measured constants, those of Nb₂O₅, SrTa₂O₆, LaLuO₃ and a bismuth borate.", "electronic_dielectric_constant": 3.08, "static_dielectric_constant": 9.77, "mean_born_charges_e": {"O": -1.97, "Si": 3.36, "Y": 3.7, "Zr": 4.67}}, "run_times": ["r²SCAN+rVV10 relaxation, perturbation theory with a field and Allen–Feldman sums in our DFT code (103 atoms): 545 s on 16 vCPUs (AMD EPYC)."]}